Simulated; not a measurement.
{"formula": "CoRu", "space_group": "Pmma", "property": "Raman spectrum", "method": {"name": "harmonic modes at Γ, from force constants by displacements in r²SCAN", "program": "The DFT code, with our own scripts for the modes and their symmetries", "known_error": "In our tests on 8 metals, half of 23 measured Raman lines were met within 2.1%, but three were 13 to 15% off."}, "notes": ["The lines' areas aren't calculated.", "Scattering by magnons is left out.", "The k-points can move a metal's low modes far: in our tests a denser mesh raised one by half in one metal, and made a large imaginary one real in another.", "The remaining notes are on the crystal's structure and ground state.", "r²SCAN puts the magnetic metals Cr, Fe and Co too low in energy beside many of their compounds, so one that has been made can seem unstable, most of all where that element is among its competing phases.", "r²SCAN can give a metal moments that are too large, or that the real one lacks, and can choose the wrong order."], "caution": "Some of these results are doubtful; see the notes after them.", "values": {"lines_allowed_by_symmetry": 6, "strongest_line_cm-1": null, "strongest_line_percent_of_area": null, "strongest_line_efficiency_1e-9_per_cm_per_sr": null, "total_efficiency_1e-9_per_cm_per_sr": null, "lines": [{"frequency_cm-1": 144, "symmetry": "B3g", "kinetic_energy_and_motion": "Ru 74%, Co 26%"}, {"frequency_cm-1": 155, "symmetry": "Ag", "kinetic_energy_and_motion": "Ru 66%, Co 34%"}, {"frequency_cm-1": 178, "symmetry": "B2g", "kinetic_energy_and_motion": "Ru 53%, Co 47%"}, {"frequency_cm-1": 191, "symmetry": "B3g", "kinetic_energy_and_motion": "Co 74%, Ru 26%"}, {"frequency_cm-1": 260, "symmetry": "B2g", "kinetic_energy_and_motion": "Co 53%, Ru 47%"}, {"frequency_cm-1": 260, "symmetry": "Ag", "kinetic_energy_and_motion": "Co 66%, Ru 34%"}], "optical_modes_by_where_symmetry_allows_them": {"Raman": "2Ag + 2B2g + 2B3g", "infrared": "B1u + B2u + B3u"}}, "structure": {"cell": {"a": 4.134, "b": 2.654, "c": 4.422}, "sites": [["Co", "2e", 0.25, 0, 0.1644], ["Ru", "2f", 0.25, 0.5, 0.6747]], "relaxed_in": "r²SCAN", "starting_structure": "an ordered model of a disordered alloy, made by putting other elements into a structure from the Materials Project or the Crystallography Open Database and relaxing it with the learned potential PET-OMat"}, "ground_state": {"method": "r²SCAN", "program": "dft", "energy_above_hull_meV_per_atom": 183, "magnetic_order": "antiferromagnetic"}, "notes_on_the_results": {"notes": ["In r²SCAN the crystal has no gap, so any laser would be in resonance.", "A separate calculation of its harmonic spectrum, by frozen waves, found no imaginary mode at its own wavevectors."]}, "run_times": {"this_property": ["r²SCAN finite-difference Γ-point phonons with their ground state (8 atoms, 936 k-points, spin-polarised): 9.1 min on 16 vCPUs (AMD EPYC)."]}}